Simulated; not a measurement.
{"fragment": "CHCCH", "formula": "C3H2", "face": "Ir(111)", "about": "Part of a network of reactions for the thermal atomic layer deposition of Ir on itself. The slab was cut from the crystal at rev-vdW-DF2's lattice (a = 3.859 Å), and is 11.1 Å thick, with its lowest 67% of atoms held. In rev-vdW-DF2's tests of this slab with Cl, CO and an adatom, a finer k-mesh than the energies' moved an energy of adsorption by up to 0.02 eV (1.0%), a wider cell (where the site was the same) by 0.05 eV (2.3%), and more held layers by 0.06 eV (2.9%), where the percentages are of those energies' mean size.", "method": "Plane-wave PAW DFT. rev-vdW-DF2 made the structures and vibrations, from starts that learned potentials proposed, and r²SCAN+rVV10, optB88-vdW and RPBE are single points on those structures. optB88-vdW is close kin to rev-vdW-DF2, so their agreement shows little, and RPBE has no dispersion, so it binds large fragments too weakly. A star marks what is adsorbed. Each fragment is alone in its cell on a clean face, where a film that grows is crowded and rough. Energies are electronic, with no zero-point energy unless they say so. The slab is Ir96, with its lowest 64 atoms held, in a cell of 1.03 nm² by 27.5 Å, with a dipole correction. Its k-mesh is 2×2 shifted for structures and 3×3 shifted for energies, which are extrapolated from a Gaussian smearing of 0.2 eV. Each energy had a search for lower electronic states. rev-vdW-DF2's also tested for a magnet, and the other methods have spin only where it found one. Free molecules and solids were relaxed in rev-vdW-DF2 too, in cells and meshes of their own, and each method has one cutoff for them and the slab. Atoms count as bonded within 1.22 times the sum of their covalent radii plus 0.1 Å, and hollows of different stacking aren't told apart. Wavenumbers are with the slab held still, so by the reduced mass the stretch of a bond to one of its atoms is too low, by up to about half where that atom is much the lighter.", "search": "The learned potential PET-MAD relaxed 112 starts, which were made by docking it at random sites. It then tried 64 changes to the lowest. Another learned potential relaxed 144 more starts. DFT relaxed 2 of the proposed structures.", "known_errors": ["Against 9 binding energies of H, O and small molecules on Ru, Rh and Ir, derived from measurements, the mean absolute error was 0.33 eV (29% of the mean size) in rev-vdW-DF2, 0.49 (43%) in r²SCAN+rVV10, 0.33 (29%) in optB88-vdW and 0.29 (25%) in RPBE. In rev-vdW-DF2, all of them were too strong. RPBE's error is mostly that of NH₃ and two alkanes, which it binds too weakly or not at all. In rev-vdW-DF2, 7 differences between them of over 0.2 eV (0.61 on average) were 25% off, and 100% had the right sign. So rev-vdW-DF2 missed our pass mark (0.2 eV and 25%, with differences under 50% off and 85% right in sign). Trends between faces are barely tested. No measured case had a halogen, a precursor or a large ligand, or was on Mo or a compound.", "A random 75 early fragments were searched again, about three times as hard and from another seed. In rev-vdW-DF2 that found a state over 0.1 eV lower (3% of a mean formation energy) in 6 of them, by at most 0.8 eV. The larger ones among them had had about 50 to 65 starts on PET-MAD, where later ones have 112."], "first_starts_that_became_something_else_on_PET-MAD": {"CHCC* + H*": 1}, "formation_energy_eV": {"reaction": "3 CH4(g) → CHCCH* + 5 H2(g)", "rev-vdW-DF2": 3.01, "r²SCAN+rVV10": 3.23, "optB88-vdW": 3.17, "RPBE": 4.12, "range": "1.11 eV, 33% of their mean size (0.22 eV without RPBE)", "signs": "agree"}, "in_rev-vdW-DF2": {"bonded": "C to 2 Ir (×3)", "bonds_to_the_slab_Å": {"C1–Ir(s)": [2.06, 2.21], "C3–Ir(s)": [2.1, 2.1], "C4–Ir(s)": [2.06, 2.21]}, "own_bonds_Å": {"C1–H2": 1.09, "C1–C3": 1.4, "C3–C4": 1.39, "C4–H5": 1.09}, "bader_charge_e": -0.39, "bader_charges_e": {"C1": -0.15, "H2": 0.1, "C3": -0.3, "C4": -0.14, "H5": 0.1}, "work_function_eV": {"clean": 5.75, "with_it": 5.15}, "d_band_centre_of_the_bonded_atoms_when_clean_eV": -2.13, "largest_move_of_a_slab_atom_Å": 0.14, "wavenumbers_cm-1": "248 288 292 380 485 548 590 758 767 887 1026 1065 1514 3057 3059", "poses_and_their_eV_above_it_on_the_structures_mesh": [["C to 2 Ir (×3)", 0.0], ["C to 1 Ir (×2); C to 2 Ir", 0.92]], "structure_Å": "C1 0.00 0.00 1.73; H2 -0.59 0.34 2.59; C3 1.39 0.09 1.61; C4 2.77 0.20 1.73; H5 3.37 -0.14 2.58; Ir(s) -0.70 -1.08 0.13; Ir(s) 0.63 1.33 0.08; Ir(s) 2.15 -1.13 0.08; Ir(s) 3.45 1.30 0.13"}, "run_times": ["a search for a fragment's poses with the learned potential PET-MAD (101 atoms): 409 s on 16 vCPUs (Intel Xeon).", "relaxations with a learned potential, and not DFT (101 atoms): 16 s on one shared H100.", "rev-vdW-DF2 relaxation of a slab, 3 runs (96 to 101 atoms): 58 to 209 s each on 16 vCPUs (AMD EPYC, Intel Xeon).", "rev-vdW-DF2 single point on a slab, with a search for lower electronic states, 3 runs (96 to 101 atoms): 30 to 477 s each on 16 vCPUs (AMD EPYC).", "r²SCAN+rVV10 single point on a slab, with a search for lower electronic states, 2 runs (96 to 101 atoms): 206 to 264 s each on 16 vCPUs (AMD EPYC).", "optB88-vdW single point on a slab, with a search for lower electronic states, 2 runs (96 to 101 atoms): 52 to 68 s each on 16 vCPUs (AMD EPYC).", "RPBE single point on a slab, with a search for lower electronic states, 2 runs (96 to 101 atoms): 39 to 65 s each on 16 vCPUs (AMD EPYC).", "rev-vdW-DF2 force constants of an adsorbate by finite differences in the DFT code (101 atoms): 610 s on 16 vCPUs (AMD EPYC)."]}